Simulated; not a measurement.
{"formula": "CrCoRu", "space_group": "P2_1/m", "property": "magnetocrystalline anisotropy and orbital moments", "method": {"name": "r²SCAN with spin–orbit coupling, in the projected form, by second variation, summed by tetrahedra, without the spins' canting", "program": "dft", "known_error": "On 20 ferromagnetic metals in our tests, given their measured structures and orders, it had the measured easy direction for 16 and the anisotropy constant within a factor of two for 10, but another order can reverse its sign. r²SCAN has no unique form for spins that can tilt. On 60 random magnets with small cells, in the DFT code but with smearing, older PAW data and coarser k-meshes, the spin–orbit part in its multicollinear form, which we trust less, differed from the projected form's by a median of 21%, and had the other sign for 6."}, "notes": ["The anisotropy is for 0 K, and includes the dipolar energy. We haven't tested the orbital moments against measurements.", "The remaining notes are on the crystal's structure and ground state.", "r²SCAN puts the magnetic metals Cr, Fe and Co too low in energy beside many of their compounds, so one that has been made can seem unstable, most of all where that element is among its competing phases.", "r²SCAN can give a metal moments that are too large, or that the real one lacks, and can choose the wrong order."], "caution": "The crystal's structure or ground state is in some doubt; see the notes after the results.", "values": {"anisotropy_constant_MJ_per_m3": 0.51, "anisotropy_energy_meV_per_magnetic_atom": 0.059, "easy_axis": "[104]", "hard_axis": "[1 0 0.29]", "direction_is_clear_of_the_k_point_error": true, "spin_magnetisation_T": 0.07, "orbital_moments_μB": {"spins along [104]": {"Cr": -0.006, "Co": 0.081, "Ru": 0.035}, "spins along b": {"Cr": -0.012, "Co": 0.083, "Ru": 0.033}}}, "structure": {"cell": {"a": 4.54, "b": 4.188, "c": 4.513, "beta": 119.61}, "sites": [["Cr", "2e", 0.176, 0.25, 0.1748], ["Co", "2e", 0.4978, 0.25, 0.8428], ["Ru", "2e", 0.8182, 0.25, 0.4953]], "relaxed_in": "r²SCAN", "starting_structure": "a calculated one from the Alexandria database"}, "ground_state": {"method": "r²SCAN", "program": "dft", "energy_above_hull_meV_per_atom": 181, "magnetic_order": "ferrimagnetic"}, "notes_on_the_results": {"notes": ["In the calculated order, spins are parallel out to 2.52 Å, and opposed in all of the Co–Cr pairs at 2.56 Å and in all at 2.59 Å. The real crystal's pattern can be another.", "Spin–orbit coupling is added to the collinear state by second variation. In r²SCAN the spin moments within atomic spheres are Cr 2.38, Co −1.72, Ru −0.71 μB. The magnetic atoms are taken to be those of Cr and Co.", "The easiest direction is [104]. Spins along b cost 0.059 meV per magnetic atom more, and along [1 0 0.29], the hardest, 0.209. The barrier between the first two is K = 0.51 MJ/m³, to within about 0.04 from the k-points and how they are summed.", "In meV per magnetic atom, the energy along b less that along [104] is made of +0.083 from spin–orbit coupling in second variation with smearing, −0.002 from removing the smearing and −0.022 from the dipolar fields between the atoms (without a sample's shape). Half the change in each element's spin–orbit energy is Cr +0.000, Co −0.046, Ru +0.119. That splits what two elements cause together equally between them, and would add up to the first part if second order were exact.", "Orbital moments are means over a site's atoms, projected on orthogonalised (Löwdin) atomic orbitals, in second variation, and positive where parallel to the atom's spin.", "The anisotropy field 2|K|/M would be 17.3 T and the hardness 10.83, but no field, magnetic hardness or energy product is given as a value where μ₀M is under 0.2 T.", "The dipolar part is summed over the spin density of the run without spin–orbit coupling. It leaves out each atom's field on itself, taking an atom to be all the points that lie nearest to it.", "In its projected form, r²SCAN sees the spin density only along the direction that is being tested, so a tilt of the spins away from that direction has no exchange field. Symmetry lets the spins cant when they lie along some of these directions. The projected form leaves out the energy of that canting, which can exceed the whole anisotropy, and reverse its sign.", "The finest k-mesh has 4,096 points. The directions' energies are summed on it by tetrahedra, which have no smearing but converge more slowly with the k-mesh. The density, the spin and orbital moments and the elements' shares have a Gaussian smearing of 0.1 eV. The PAW data and the cutoff, of 561 eV, are the defaults of the DFT code.", "The remaining notes are on the crystal's structure and ground state.", "The ground state leaves out spin–orbit coupling, which is strong on Ru, and can change or remove the moments, and with them the order and any gap."]}, "run_times": {"this_property": ["r²SCAN single point (6 atoms, 512 k-points, spin-polarised): 43 s on 4 vCPUs (Intel Xeon).", "NumPy and SciPy, dipolar sum over the spin density: 4 s on 4 vCPUs (Intel Xeon).", "r²SCAN single point with force-theorem magnetic anisotropy, continued from the converged state (6 atoms, 512 k-points, 4,096-point k-mesh for the non-self-consistent bands, spin-polarised): 6.9 min on 4 vCPUs (Intel Xeon).", "Together these used 31 vCPU-minutes."]}}